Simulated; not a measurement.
{"formula": "K2Cu(CO3)2", "space_group": "Fdd2", "property": "dielectric response", "method": {"name": "r²SCAN finite displacements for the vibrations and the Born charges, by forces and Berry phases, and HSE06 perturbation theory for the electronic permittivity, at 0 K, in its magnetic order", "program": "dft", "known_error": "In our tests of this method on magnetic insulators in which HSE06 gave a value, most of them with a U, the electronic permittivity was typically 5% from the measured one (12 crystals, whose mean errors reached 10%), and the static one typically 7% (15, many measured at room temperature, whose mean errors reached 21%)."}, "notes": ["Perturbation theory here doesn't take r²SCAN with spin, so the electronic permittivity is HSE06's, on the same structure.", "The indices and the reflectance, at normal incidence, hold well below the gap and above the vibrations, and the polarisability is by Clausius and Mossotti's relation. A single permittivity is a mean over directions, and the single index and the reflectance follow from the mean electronic permittivity. The principal indices are listed lowest first, and the birefringence is their spread.", "Tensors have x along a and y in the plane of a and b, and a Born tensor is that of the atom at its site's listed position, with a row for each direction of the field. An element's sites are numbered in the structure's order.", "The listed frequencies are harmonic, at Γ and transverse, with each degenerate set given once. Stability away from Γ wasn't calculated.", "The static permittivity is for a cell that keeps its shape, so it leaves out any part from a piezoelectric strain.", "The remaining notes are on the crystal's structure and ground state.", "r²SCAN can choose the wrong magnetic order, or give one to a crystal that really has none."], "caution": "The crystal's structure or ground state is in some doubt; see the notes after the results.", "values": {"static_permittivity": 5.31, "electronic_permittivity": 2.47, "ionic_permittivity": 2.85, "refractive_index": 1.57, "principal_refractive_indices": [1.504, 1.525, 1.677], "birefringence": 0.173, "reflectance_below_the_gap": 0.049, "electronic_polarisability_Å3_per_formula_unit": 12.1, "static_permittivity_tensor": [[4.63, 0, 0], [0, 5.85, 0], [0, 0, 5.46]], "electronic_permittivity_tensor": [[2.26, 0, 0], [0, 2.81, 0], [0, 0, 2.33]], "born_charges_e": [{"site": "K", "mean": 1.19, "tensor": [[1.17, -0.04, -0.09], [-0.09, 1.18, -0.06], [-0.16, -0.07, 1.23]]}, {"site": "Cu", "mean": 1.87, "tensor": [[2.08, -0.18, 0], [-0.42, 2.69, 0], [0, 0, 0.84]]}, {"site": "C", "mean": 2.14, "tensor": [[0.43, 1.15, 0.22], [0.3, 3.39, 0.74], [-0.1, 0.33, 2.59]]}, {"site": "O1", "mean": -1.32, "tensor": [[-0.82, -0.33, 0.09], [-0.18, -1.47, 0.19], [0.12, 0.31, -1.67]]}, {"site": "O2", "mean": -1.36, "tensor": [[-0.74, -0.39, -0.28], [-0.23, -1.62, -0.78], [0, -0.47, -1.72]]}, {"site": "O3", "mean": -1.59, "tensor": [[-1.08, -0.97, -0.15], [-0.59, -2.83, -0.33], [-0.26, -0.34, -0.85]]}], "infrared_active_frequencies_cm-1": [56, 65, 81, 83, 87, 109, 116, 126, 130, 131, 146, 150, 157, 159, 165, 169, 176, 184, 187, 195, 230, 250, 275, 286, 361, 377, 380, 413, 418, 665, 674, 674, 730, 735, 739, 838, 839, 859, 1065, 1068, 1071, 1298, 1312, 1320, 1514, 1519, 1548], "permittivity_that_each_adds": [0.0, 0.0, 0.0, 0.0, 0.21, 0.0, 0.16, 0.01, 0.15, 0.12, 0.0, 0.28, 0.01, 0.34, 0.11, 0.02, 0.14, 0.09, 0.05, 0.27, 0.01, 0.13, 0.06, 0.0, 0.0, 0.0, 0.12, 0.13, 0.08, 0.0, 0.0, 0.0, 0.0, 0.0, 0.0, 0.0, 0.01, 0.01, 0.0, 0.01, 0.0, 0.04, 0.18, 0.02, 0.02, 0.0, 0.05], "other_optical_frequencies_cm-1": [76, 104, 117, 133, 150, 171, 201, 229, 287, 395, 672, 725, 861, 1062, 1422, 1544], "highest_polar_longitudinal_frequency_cm-1": 1607}, "structure": {"cell": {"a": 11.368, "b": 17.724, "c": 6.112}, "sites": [["K", "16b", 0.0801, 0.2003, 0], ["Cu", "8a", 0, 0, 0.3068], ["C", "16b", 0.0816, 0.1268, 0.5096], ["O", "16b", 0.0617, 0.0892, 0.6798], ["O", "16b", 0.0815, 0.0957, 0.3165], ["O", "16b", 0.1, 0.1997, 0.5151]], "relaxed_in": "r²SCAN", "starting_structure": "a measured one from the Crystallography Open Database"}, "ground_state": {"method": "r²SCAN", "program": "dft", "energy_above_hull_meV_per_atom": 0, "magnetic_order": "ferromagnetic"}, "notes_on_the_results": {"notes": ["Of the 2.85 that the ions add to the mean permittivity, 0.34 comes from the vibration at 159 cm⁻¹ (kinetic energy 53% O and 43% K), 0.28 from that at 150 cm⁻¹ (61% K and 36% O) and 0.27 from that at 195 cm⁻¹ (73% O, 11% Cu and 10% K). The lowest vibration that adds 0.1 or more is at 87 cm⁻¹ (70% K and 25% O), and adds 0.21. The polar vibrations' mean frequency, weighted by what each adds and taken over inverse squares, is 163 cm⁻¹.", "The lowest optical vibration's kinetic energy is 64% O, 20% K and 15% C, and the highest one's 70% C and 30% O.", "For comparison, the crystal was relaxed again and calculated wholly in PBEsol, with a U of 7 eV on Cu. Its volume there is 0.9% larger. Its gap on the k-mesh is then 1.64 eV. That gives a mean electronic permittivity of 2.89 and a static one of 6.13, with the lowest vibration at 56 cm⁻¹. That relaxation, and any run in PBEsol with phonons or Berry phases, count in this record's times, but not in its values.", "The remaining notes are on the crystal's structure and ground state.", "Without a U, the gap in r²SCAN of a compound with moments on an open d shell can be several times too narrow."]}, "run_times": {"this_property": ["r²SCAN finite-difference Γ-point phonons with their ground state (22 atoms, 75 k-points, spin-polarised): 6.2 min on 16 vCPUs (AMD EPYC).", "r²SCAN single point with Berry-phase polarisation, 34 runs (22 atoms, 5×5×5 k-mesh, spin-polarised): 21 to 76 s each on 16 vCPUs, summing to 19 min.", "HSE06 single point (22 atoms, 12 k-points, spin-polarised): 34 s on 16 vCPUs (AMD EPYC).", "HSE06 DFPT permittivity and Born charges with their ground state (22 atoms, 12 k-points, further k-points of its own for the field's response, spin-polarised): 2.4 min on 32 vCPUs (AMD EPYC).", "PBEsol+U single point, 4 runs (22 atoms, spin-polarised): from 11 s (3×3×3 k-mesh, light settings) to 17 s (32 k-points) on 4 vCPUs (AMD EPYC), summing to 60 s.", "PBEsol+U single point (22 atoms, 144 k-points, spin-polarised): 18 s on 16 vCPUs (AMD EPYC).", "PBEsol+U search for the lowest filling of the orbitals, 2 runs (22 atoms, 12 k-points, spin-polarised, light settings): 16 to 59 s each on 4 vCPUs (AMD EPYC).", "PBEsol+U relaxation (22 atoms, 32 k-points, spin-polarised, 6 steps): 18 s on 16 vCPUs (AMD EPYC).", "PBEsol+U single point with band energies, 4 runs (22 atoms, 144 k-points, spin-polarised): from 19 s (bands at 9 k-points) to 35 s (bands at 46 k-points) on 16 vCPUs (AMD EPYC), summing to 94 s.", "PBEsol+U DFPT Γ-point phonons, permittivity and Born charges with their ground state (22 atoms, 75 k-points, further k-points of its own for the field's response, spin-polarised): 2.3 min on 16 vCPUs (AMD EPYC).", "Together these used 9.4 vCPU-hours."]}}